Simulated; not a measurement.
{"formula": "Cr2AsO6", "space_group": "P4_2/mnm", "property": "Bader charges", "method": {"name": "r²SCAN+U (U = 1 eV on Cr), with Bader's analysis of the density", "program": "our DFT code", "known_error": "In our tests on over 100 crystals, our DFT code's and VASP's mean charges of an element differed by 0.01 e in the median, and by about 0.3 e at most, in perchlorates, where our DFT code's match a calculation with all the electrons."}, "notes": ["A Bader charge is not an oxidation state: in a salt it's usually smaller, and in an alloy it also counts how the atoms share the space.", "Our own script averages the atoms' charges, and gives any maximum of the density on a bond between two like atoms of a non-metal or metalloid to those atoms.", "Electrons between the atoms, as in an electride, count as an atom's unless the density has a maximum there.", "The remaining notes are on the crystal's structure and ground state.", "r²SCAN+U can choose the wrong magnetic order, or give one to a crystal that really has none."], "caution": "The crystal's structure or ground state is in some doubt; see the notes after the results.", "structure": {"cell": {"a": 4.417, "c": 8.733}, "sites": [["Cr", "4e", 0, 0, 0.334], ["As", "2a", 0, 0, 0], ["O", "4f", 0.295, 0.295, 0], ["O", "8j", 0.3091, 0.3091, 0.3404]], "relaxed_in": "r²SCAN+U (U = 1 eV on Cr)", "starting_structure": "a calculated one from the Alexandria database"}, "values": {"mean_charges_e": {"Cr": 2.02, "As": 2.91, "O": -1.16}, "mean_basin_volumes_Å3": {"Cr": 7.1, "As": 5.9, "O": 10.8}}, "ground_state": {"method": "r²SCAN+U", "program": "our DFT code", "energy_above_hull_meV_per_atom": 8, "magnetic_order": "ferromagnetic"}, "notes_on_the_results": {"notes": ["The remaining notes are on the crystal's structure and ground state.", "The crystal lies 8 meV per atom above another structure of this formula, one from our own calculations in space group P2_1.", "The crystal comes out as a metal with its U, which suits insulators: a U favours moments, and an order of charges or orbitals that would open a gap can be missed."]}, "run_times": {"this_property": ["Our DFT code, r²SCAN+U single point with Bader charges (18 atoms, 512 k-points, spin-polarised): 35 s on 16 vCPUs (AMD EPYC)."]}}